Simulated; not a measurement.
{"series": "Guests put into the same voids of amorphous TaN, in which only the guest changes", "guest": "Sb", "host": "amorphous TaN", "what": "One extra Sb atom, put in turn into each cell's roomiest void and the roomiest that lies 4.5 Å or more from that, and the lowest way that was found out of the place in which it comes to rest. That can be the site of a host atom, which it has pushed away. These are single hops, often uphill or with neighbours moving too, and not a path across the film.", "method": "Plane-wave PAW DFT in our DFT code, in neutral cells at the host's own lattice, with a Gaussian smearing of 0.1 eV and no vibrational terms. r²SCAN relaxed the atoms to about 0.025 eV/Å, and ran climbing-image elastic bands to 0.06, at the one k-point (¼, ¼, ¼) and without the program's default test that a top has only one unstable direction. Its energies are single points with a search for lower electronic states, on a shifted 2×2×2 mesh, with a smooth cutoff centred on 510 eV, and are extrapolated to no smearing. PBEsol and RPBE have the same structures, scaled to the host's volume in that functional, with no relaxation or search of their own, so a very low barrier can come out negative. They start from r²SCAN's state, or for a foreign guest from V to Ni afresh, with a moment on it.", "search": "The learned potential PET-MAD-S 1.6 let the guest fall, up to six times, to any lower state that it found within 2 Å or behind a barrier under 0.3 eV. It then pulled it in up to 16 directions until it rested in a well 2 Å or more away, and relaxed up to six of those paths. r²SCAN ran up to four of the lowest. From r²SCAN's start, another learned potential then made bands to up to 32 points around the guest, and r²SCAN ran up to three of the lowest. Where r²SCAN met a lower start, both searches proposed again from there, for up to six rounds in all. r²SCAN's lowest band from the last start that moves the guest 1.8 Å or more is given, with any that ends in a well preferred. In 1 of the voids a like guest's result pointed to a much lower path or site, so its path, or its whole structure with this guest in its place, was tried too, with more rounds from any lower start. ", "definitions": "The solution energy is the cell's with the guest, less the host's and that of an atom of the guest's element. Where the host relaxed to a lower state once the guest was taken out, that state is the reference (host_settled_by_eV). The barrier is the path's top over its start, and the top over the element is the sum of those two. Any settling of the glass along the path counts in its top and end. Where the guest's resting place includes the chief moves of a still lower state, which the same cell reached once a guest was taken out in another run, that one is the reference (host_settled_in_another_run_by_eV). An element's reference is its crystal, relaxed in each functional: rhombohedral Sb. A rate is (kT/h) exp(−barrier/kT), with that prefactor assumed, for a guest that is already at the start. It ignores the hop back, and so is no rate of diffusion. Neighbours lie within 0.45 Å of the sum of the two covalent radii. Charges and volumes are Bader's, and are null where the program warned of unstable basins at or beside the guest, and for Be, whose charges proved erratic. Moments are Hirshfeld's, and in a host that is otherwise no magnet a small one on the cell alone may be an artefact. atoms_near lists those within 3.6 Å of the guest, by their x, y and z from it in Å. band is at the one k-point, and gives each image's distance of the guest from its start in Å, and its energy in eV. Of the other bands, an unfinished one was usually stopped as too high, so its top is no saddle, and one to no well ends under 0.05 eV below its top. band's_warnings are the program's own codes. estimated_change_at_a_relaxed_volume_eV comes from the pressures and the bulk modulus, and isn't included in any value.", "lab_check": "This missed its check. It rests on three loose measurements of Cu's activation energy, with a mark of 25% on average. The last probably includes the energy of solution, and our mean top over the element is 58% under it. We found no value that we could use for amorphous Ta–N, Ta–Si–N, Ti–Si–N, W–N or a carbide. In 32 scored cases in metallic glasses the same barrier was on average 53% off, and too low in all. So these single hops' barriers and rates shouldn't be taken for those of long-range diffusion. No solution energy was checked.", "known_errors": "Sites differ, so in nitrides and carbides a case's mean solution energy has a standard error of about 0.24 eV (34% of its typical size), and its mean barrier one of 0.23 eV (18%). In other hosts those are 0.16 eV (26%) and 0.18 eV (16%). A missed path leaves a barrier too high, and a missed site leaves a solution energy too high and usually its barrier too low. A settling of the glass that no run exposed counts as binding, and leaves a solution energy too low. The later rounds of the search lowered the first round's top by over 0.1 eV in 161 of 791 voids. In 5% of hops the motion across the top is chiefly the host's, so the barrier of the guest's own step may differ. In 15 cases, a search twice as hard from another seed moved 90 solution energies by a mean of 0.24 eV (31% of their mean size): 22 down and 14 up by over 0.1 eV, and at worst by 2.0. It moved 88 barriers by a mean of 0.29 eV (22% of their mean size): 22 down and 24 up by over 0.1 eV, and at worst by 2.5. It moved those 15 cases' mean barriers by a mean of 0.16 eV (12% of their mean size). Going from the one k-point to the mesh moved 1309 barriers of voids and vacancies by a mean of 0.05 eV (5% of their mean size), and a 3×3×3 mesh then moved 16 voids' barriers by a mean of 0.02 eV (1% of their mean size). VASP's r²SCAN, on the same structures, differed from 23 barriers by a mean of 0.005 eV (0.5% of their mean size). The test of a top's order left 13 voids' barriers unchanged, 12 of them in metallic glasses. Three more, in trial cells of nitrides, gave no comparison, as the repeat found a lower start. No larger cell was tried.", "the_host": {"cells": "3 periodic cells with no surface, chosen from four or five for a low energy and no strong Bragg peak, though so small a cell can be partly ordered or demixed. Learned potentials quenched them from the melt (NEP89, under 1 GPa, at about 600 K/ps; PET-MAD-S 1.6 at about 300 K/ps), with springs to keep hot anions from pairing. The learned PET-MAD-S 1.6 annealed each briefly and kept whichever of 430 or more local disturbances, swaps of unlike atoms among them, lowered it, and r²SCAN relaxed it to about zero stress. Such a glass can still settle further, and a deposited film can be more porous, less pure or crystalline.", "atoms_in_a_cell": {"N": 56, "Ta": 56}, "in_r²SCAN_without_spin": {"density_g_cm3": 13.41, "one_cell's_rough_bulk_modulus_GPa": 250, "states_at_the_Fermi_level_per_eV_and_atom": 0.26, "mean_Bader_charges_e": {"N": -1.7, "Ta": 1.7}}}, "over_the_voids": {"solution_energy_eV": {"count": 6, "mean": {"r²SCAN": 1.97, "PBEsol": 1.58, "RPBE": 2.06}, "r²SCAN's_range": [0.8, 3.42], "r²SCAN's_standard_error": 0.46, "methods'_agreement_beyond_0.05_eV": {"on_each_member's_sign": {"agree": 6, "disagree": 0}, "on_each_pair's_order": {"agree": 12, "disagree": 2, "too_close_to_tell": 1}}}, "barrier_eV": {"count": 6, "mean": {"r²SCAN": 3.24, "PBEsol": 3.31, "RPBE": 2.91}, "r²SCAN's_range": [2.33, 5.02], "r²SCAN's_standard_error": 0.49, "methods'_agreement_beyond_0.05_eV": {"on_each_member's_sign": {"agree": 6, "disagree": 0}, "on_each_pair's_order": {"agree": 12, "disagree": 2, "too_close_to_tell": 1}}}, "top_over_the_element_eV": {"count": 6, "mean": {"r²SCAN": 5.21, "PBEsol": 4.89, "RPBE": 4.97}, "r²SCAN's_range": [3.13, 7.85], "r²SCAN's_standard_error": 0.69, "methods'_agreement_beyond_0.05_eV": {"on_each_member's_sign": {"agree": 6, "disagree": 0}, "on_each_pair's_order": {"agree": 13, "disagree": 2}}}}, "voids": [{"cell": 1, "doubts": ["Some of these results are doubtful; see the notes after them."], "solution_energy_eV": {"r²SCAN": 1.01, "PBEsol": 0.5, "RPBE": 0.9}, "barrier_eV": {"r²SCAN": 2.59, "PBEsol": 2.62, "RPBE": 2.41}, "top_over_the_element_eV": {"r²SCAN": 3.6, "PBEsol": 3.12, "RPBE": 3.31}, "end_over_start_eV": {"r²SCAN": 1.7, "PBEsol": 2.03, "RPBE": 1.84}, "log10_of_the_hop's_rate_per_s": {"100 °C": {"r²SCAN": -22.1, "PBEsol": -22.5, "RPBE": -19.7, "spread": 2.8}, "400 °C": {"r²SCAN": -6.2, "PBEsol": -6.5, "RPBE": -4.9, "spread": 1.6}}, "in_r²SCAN": {"start's_distance_from_the_void_Å": 0.5, "at_the_start": {"neighbours": {"Ta": {"count": 9, "shortest_Å": 2.65, "mean_Å": 3.05}}, "charge_e": -0.74, "volume_Å³": 24.0, "moment_μB": 0.0, "atoms_near": "Ta 0.86 2.27 -1.06; Ta 0.33 -2.47 -1.40; N 1.70 -2.29 0.28; N -2.82 -0.12 0.63; Ta -1.03 0.03 -2.75; N 1.78 2.25 0.81; Ta -2.47 1.47 -0.83; N -1.18 -2.76 0.12; Ta -1.73 -1.62 1.86; Ta 0.69 1.53 2.59; N -0.93 0.06 3.01; N 1.41 -1.11 -2.59; Ta 2.94 -0.81 -0.90; N 2.00 -0.13 2.60; Ta -2.71 -1.64 -0.89; Ta -2.37 1.29 2.14; N -1.07 3.21 -0.97; N -1.37 -2.02 -2.55; N 0.37 1.64 -3.14; N -0.86 2.80 2.08"}, "host_atoms_displaced_over_1_Å_at_the_start": {"N": 1}, "rise_in_the_cell's_pressure_on_insertion_GPa": 2.78, "estimated_change_at_a_relaxed_volume_eV": {"solution_energy": -0.13, "barrier": -0.06}, "at_the_top": {"neighbours": {"Ta": {"count": 9, "shortest_Å": 2.66, "mean_Å": 3.05}}, "charge_e": -0.66, "volume_Å³": 23.5, "moment_μB": 0.0}, "moving_most_across_the_top": "N, 2.7 Å from the guest", "at_the_end": {"neighbours": {"N": {"count": 1, "shortest_Å": 2.5, "mean_Å": 2.5}, "Ta": {"count": 7, "shortest_Å": 2.77, "mean_Å": 2.87}}, "charge_e": -0.82, "volume_Å³": 25.5, "moment_μB": 0.0}, "jump_Å": 2.39, "neighbours_left_behind": 6, "other_atoms_that_moved_over_1_Å": ["N 3.4", "Ta 1.4", "N 1.3"], "band": [[0.0, 0.0], [0.1, 2.7], [0.2, 2.43], [0.2, 2.34], [0.3, 1.76], [0.3, 1.87], [0.5, 1.91], [0.8, 1.61], [2.1, 1.25], [2.2, 1.77], [2.4, 1.83]], "band's_warnings": ["neb_end_point"], "other_bands'_tops_eV": ["2.70", "3.56", "3.71", "4.83 (unfinished)", "5.38 (unfinished)"], "moved_with_spin": false, "rise_in_the_cell's_pressure_from_start_to_top_GPa": 0.57}, "notes_on_the_results": {"doubts": ["The motion across the top is chiefly that of other atoms, so the barrier of the hopping atom's own step may differ."]}}, {"cell": 1, "solution_energy_eV": {"r²SCAN": 0.8, "PBEsol": 0.66, "RPBE": 1.0}, "barrier_eV": {"r²SCAN": 2.33, "PBEsol": 2.0, "RPBE": 1.99}, "top_over_the_element_eV": {"r²SCAN": 3.13, "PBEsol": 2.66, "RPBE": 3.0}, "end_over_start_eV": {"r²SCAN": 2.18, "PBEsol": 1.89, "RPBE": 1.88}, "log10_of_the_hop's_rate_per_s": {"100 °C": {"r²SCAN": -18.6, "PBEsol": -14.1, "RPBE": -14.0, "spread": 4.6}, "400 °C": {"r²SCAN": -4.3, "PBEsol": -1.8, "RPBE": -1.8, "spread": 2.5}}, "host_settled_in_another_run_by_eV": {"r²SCAN": 0.23}, "in_r²SCAN": {"start's_distance_from_the_void_Å": 0.3, "at_the_start": {"neighbours": {"Ta": {"count": 9, "shortest_Å": 2.75, "mean_Å": 3.13}}, "charge_e": -0.9, "volume_Å³": 27.3, "moment_μB": 0.0, "atoms_near": "Ta -0.09 2.74 -0.17; Ta 1.39 -1.04 2.28; Ta -2.43 -0.96 -1.32; N 2.96 0.38 -0.70; Ta -0.22 0.19 -3.09; N -0.28 -2.37 1.99; Ta 2.33 -1.13 -1.87; Ta -1.67 -1.01 2.54; Ta 2.63 1.50 1.05; N -2.82 -1.55 0.65; N -2.13 2.49 0.56; Ta 0.47 -3.39 0.48; N 1.48 -2.87 -1.26; Ta 2.18 2.01 -1.89; N -2.12 0.74 -2.72; Ta 0.59 1.75 3.04"}, "host_atoms_displaced_over_1_Å_at_the_start": {"N": 5}, "rise_in_the_cell's_pressure_on_insertion_GPa": 2.61, "estimated_change_at_a_relaxed_volume_eV": {"solution_energy": -0.14, "barrier": -0.19}, "at_the_top": {"neighbours": {"Ta": {"count": 6, "shortest_Å": 2.63, "mean_Å": 2.89}}, "charge_e": -0.79, "volume_Å³": 26.6, "moment_μB": 0.0, "atoms_near": "Ta 0.33 -1.94 1.75; Ta 2.29 0.46 -1.32; Ta -2.59 0.82 -0.21; Ta 0.55 -1.61 -2.33; Ta -0.49 1.94 -2.15; N -2.04 0.39 -2.16; N -1.44 2.59 -0.45; N 2.28 -1.81 -1.11; N -2.65 0.11 1.66; N -0.30 -0.65 3.12; N 2.26 -0.98 2.10; N 2.78 1.96 0.10; Ta -2.74 -1.87 1.11"}, "moving_most_across_the_top": "the guest", "at_the_end": {"neighbours": {"Ta": {"count": 7, "shortest_Å": 2.63, "mean_Å": 2.9}}, "charge_e": -0.89, "volume_Å³": 27.6, "moment_μB": 0.0}, "jump_Å": 2.32, "neighbours_left_behind": 5, "other_atoms_that_moved_over_1_Å": ["N 1.8", "N 1.4", "N 1.2"], "band": [[0.0, 0.0], [0.1, 0.41], [0.1, 0.23], [0.1, 0.64], [0.3, 0.77], [0.4, 0.93], [0.7, 1.2], [1.2, 1.83], [1.9, 2.2], [2.4, 2.0], [2.3, 2.04]], "band's_warnings": ["neb_end_point"], "other_bands'_tops_eV": ["2.21", "3.27 (unfinished)"], "moved_with_spin": false, "rise_in_the_cell's_pressure_from_start_to_top_GPa": 1.55}}, {"cell": 2, "solution_energy_eV": {"r²SCAN": 1.14, "PBEsol": 0.49, "RPBE": 1.34}, "barrier_eV": {"r²SCAN": 4.49, "PBEsol": 5.04, "RPBE": 4.04}, "top_over_the_element_eV": {"r²SCAN": 5.63, "PBEsol": 5.52, "RPBE": 5.38}, "end_over_start_eV": {"r²SCAN": 3.46, "PBEsol": 3.64, "RPBE": 2.97}, "log10_of_the_hop's_rate_per_s": {"100 °C": {"r²SCAN": -47.7, "PBEsol": -55.1, "RPBE": -41.7, "spread": 13.4}, "400 °C": {"r²SCAN": -20.4, "PBEsol": -24.6, "RPBE": -17.1, "spread": 7.5}}, "host_settled_in_another_run_by_eV": {"r²SCAN": 0.36}, "in_r²SCAN": {"start's_distance_from_the_void_Å": 1.9, "at_the_start": {"neighbours": {"Ta": {"count": 7, "shortest_Å": 2.71, "mean_Å": 2.9}}, "charge_e": -0.85, "volume_Å³": 26.3, "moment_μB": 0.0, "atoms_near": "Ta 2.49 -0.64 0.87; N 2.31 1.47 0.36; Ta -1.59 -0.97 -2.14; Ta -1.92 1.81 1.10; Ta -2.49 -1.08 0.88; Ta 1.36 -1.70 -1.85; Ta -0.27 -2.78 0.89; N -1.68 0.13 2.41; N 0.24 -0.42 -3.15; N -1.12 2.97 -0.49; N -2.08 -2.38 -0.70; Ta 1.01 3.09 0.12; N 1.59 -2.38 1.87"}, "host_atoms_displaced_over_1_Å_at_the_start": {"N": 2}, "rise_in_the_cell's_pressure_on_insertion_GPa": 2.71, "estimated_change_at_a_relaxed_volume_eV": {"solution_energy": -0.12, "barrier": -0.46}, "at_the_top": {"neighbours": {"Ta": {"count": 6, "shortest_Å": 2.72, "mean_Å": 2.89}}, "charge_e": -0.81, "volume_Å³": 27.6, "moment_μB": 0.0, "atoms_near": "Ta 2.58 0.86 -0.08; Ta -2.75 0.17 0.06; Ta -0.02 -2.56 1.20; Ta 1.27 -0.68 -2.44; N -1.95 1.45 1.58; Ta 1.42 -0.02 2.63; Ta -1.70 0.03 -2.73; N -2.58 -1.36 -1.34; N -0.19 -2.03 -2.51; N -1.23 -1.61 2.55; N 1.72 2.87 -0.16; N 2.32 1.20 -2.22; N 1.88 -2.02 2.10; N 3.10 -0.92 -1.30; N 2.48 1.60 1.97; Ta 2.85 -2.15 0.34"}, "moving_most_across_the_top": "Ta, 5.0 Å from the guest", "at_the_end": {"neighbours": {"Ta": {"count": 10, "shortest_Å": 2.66, "mean_Å": 3.08}}, "charge_e": -0.69, "volume_Å³": 25.1, "moment_μB": 0.0}, "jump_Å": 2.03, "neighbours_left_behind": 2, "other_atoms_that_moved_over_1_Å": ["Ta 2.2", "N 1.7", "Ta 1.5", "N 1.3", "N 1.2", "N 1.1"], "band": [[0.0, 0.0], [0.1, 0.76], [0.2, 1.01], [0.2, 1.46], [0.5, 2.81], [0.6, 3.72], [1.1, 4.25], [1.4, 4.41], [1.7, 3.81], [1.9, 3.42], [2.0, 3.35]], "band's_warnings": ["neb_end_point"], "other_bands'_tops_eV": ["4.66 (unfinished)"], "moved_with_spin": false, "rise_in_the_cell's_pressure_from_start_to_top_GPa": 3.19}}, {"cell": 2, "solution_energy_eV": {"r²SCAN": 2.83, "PBEsol": 2.74, "RPBE": 3.04}, "barrier_eV": {"r²SCAN": 5.02, "PBEsol": 4.72, "RPBE": 4.49}, "top_over_the_element_eV": {"r²SCAN": 7.85, "PBEsol": 7.46, "RPBE": 7.53}, "end_over_start_eV": {"r²SCAN": 4.87, "PBEsol": 4.45, "RPBE": 4.48}, "log10_of_the_hop's_rate_per_s": {"100 °C": {"r²SCAN": -54.9, "PBEsol": -50.9, "RPBE": -47.8, "spread": 7.1}, "400 °C": {"r²SCAN": -24.4, "PBEsol": -22.2, "RPBE": -20.5, "spread": 3.9}}, "in_r²SCAN": {"start's_distance_from_the_void_Å": 2.1, "at_the_start": {"neighbours": {"Ta": {"count": 5, "shortest_Å": 2.71, "mean_Å": 2.96}}, "charge_e": -0.74, "volume_Å³": 28.5, "moment_μB": 0.0, "atoms_near": "Ta 1.54 -0.66 2.13; Ta -2.22 -1.44 -0.70; N 2.73 0.62 0.84; Ta -1.40 -1.10 2.35; N -1.99 -0.17 -2.23; Ta 0.54 -2.95 0.45; N 0.50 -1.45 -2.84; N -1.59 -2.75 0.97; N -0.80 2.96 -1.29; Ta 2.84 -1.65 -0.73; N 2.78 -0.10 -2.06; Ta 3.11 1.44 -0.88; Ta -1.09 1.72 -2.91; N 2.38 -2.33 1.32; Ta 1.22 3.27 -0.82; N -2.76 2.06 1.02"}, "host_atoms_displaced_over_1_Å_at_the_start": {"N": 3, "Ta": 1}, "rise_in_the_cell's_pressure_on_insertion_GPa": 4.09, "estimated_change_at_a_relaxed_volume_eV": {"solution_energy": -0.3, "barrier": -0.48}, "at_the_top": {"neighbours": {"N": {"count": 1, "shortest_Å": 2.01, "mean_Å": 2.01}, "Ta": {"count": 8, "shortest_Å": 2.6, "mean_Å": 2.95}}, "charge_e": -0.11, "volume_Å³": 22.0, "moment_μB": 0.0, "atoms_near": "N 0.75 0.81 -1.68; N 2.27 -1.24 -0.22; Ta 0.47 -0.66 2.48; Ta -2.37 1.02 0.64; N -2.81 -0.60 -0.36; Ta -1.86 -1.99 1.04; Ta 1.63 -0.88 -2.30; N -1.79 2.21 -0.81; Ta 2.83 0.45 0.72; Ta -1.05 1.22 -2.62; N -1.75 -0.45 2.55; Ta 1.01 -2.93 -0.44; N -0.16 -2.61 2.03; Ta -1.98 -1.90 -1.92; N -1.08 -3.18 -0.59; N 2.78 2.01 -0.65; N -0.84 -0.83 -3.31"}, "moving_most_across_the_top": "the guest", "at_the_end": {"neighbours": {"N": {"count": 1, "shortest_Å": 2.02, "mean_Å": 2.02}, "Ta": {"count": 8, "shortest_Å": 2.67, "mean_Å": 2.89}}, "charge_e": 0.02, "volume_Å³": 19.4, "moment_μB": 0.0}, "jump_Å": 3.11, "neighbours_left_behind": 2, "other_atoms_that_moved_over_1_Å": [], "band": [[0.0, 0.0], [0.4, 0.52], [0.7, 1.47], [1.4, 3.07], [2.0, 4.59], [2.6, 4.99], [3.0, 4.8], [3.1, 4.51], [3.1, 4.82], [3.1, 4.86]], "band's_warnings": ["neb_end_point"], "other_bands'_tops_eV": ["4.99"], "proposed_paths_that_gave_no_band": 1, "moved_with_spin": false, "rise_in_the_cell's_pressure_from_start_to_top_GPa": 2.57}}, {"cell": 3, "solution_energy_eV": {"r²SCAN": 2.64, "PBEsol": 2.3, "RPBE": 2.7}, "barrier_eV": {"r²SCAN": 2.67, "PBEsol": 3.02, "RPBE": 2.33}, "top_over_the_element_eV": {"r²SCAN": 5.31, "PBEsol": 5.31, "RPBE": 5.03}, "end_over_start_eV": {"r²SCAN": 1.78, "PBEsol": 1.74, "RPBE": 1.62}, "log10_of_the_hop's_rate_per_s": {"100 °C": {"r²SCAN": -23.2, "PBEsol": -27.8, "RPBE": -18.5, "spread": 9.3}, "400 °C": {"r²SCAN": -6.9, "PBEsol": -9.4, "RPBE": -4.3, "spread": 5.1}}, "in_r²SCAN": {"start's_distance_from_the_void_Å": 1.2, "at_the_start": {"neighbours": {"Ta": {"count": 7, "shortest_Å": 2.61, "mean_Å": 2.97}}, "charge_e": -0.52, "volume_Å³": 24.0, "moment_μB": 0.0, "atoms_near": "Ta 2.14 -1.38 -0.56; N 0.37 2.55 0.56; Ta -0.99 0.41 2.53; Ta -1.60 2.24 0.10; Ta 0.39 -2.08 1.86; N -2.47 0.74 1.15; N 1.81 0.11 -2.16; N -1.36 -1.47 -2.24; N 0.92 -3.00 0.02; Ta 2.11 1.86 1.43; N -2.36 1.48 -1.68; Ta -1.00 -3.03 -0.72; N -1.66 -1.49 2.58; N 0.71 1.41 3.06; Ta 0.68 -1.51 -3.03"}, "host_atoms_displaced_over_1_Å_at_the_start": {"N": 1, "Ta": 1}, "rise_in_the_cell's_pressure_on_insertion_GPa": 3.34, "estimated_change_at_a_relaxed_volume_eV": {"solution_energy": -0.2, "barrier": -0.7}, "at_the_top": {"neighbours": {"Ta": {"count": 6, "shortest_Å": 2.49, "mean_Å": 2.79}}, "charge_e": -0.53, "volume_Å³": 23.3, "moment_μB": 0.0, "atoms_near": "Ta 0.12 2.49 -0.03; Ta 0.23 -1.26 -2.20; Ta -1.61 -2.06 0.48; Ta 1.26 -1.90 1.39; N 1.43 -0.04 2.37; N -1.25 1.70 1.80; N 1.89 0.27 -2.19; Ta -2.72 0.54 0.95; N -0.67 -1.76 2.45; N -1.75 2.50 -0.81; N -1.32 -2.44 -1.62; Ta 0.42 1.52 3.06; N 0.15 -3.42 0.55; N -0.34 0.20 -3.49; Ta 3.23 1.32 -0.80"}, "moving_most_across_the_top": "the guest", "at_the_end": {"neighbours": {"N": {"count": 1, "shortest_Å": 2.19, "mean_Å": 2.19}, "Ta": {"count": 9, "shortest_Å": 2.63, "mean_Å": 2.94}}, "charge_e": -0.37, "volume_Å³": 20.8, "moment_μB": 0.0}, "jump_Å": 3.47, "neighbours_left_behind": 3, "other_atoms_that_moved_over_1_Å": ["N 1.9", "Ta 1.4", "Ta 1.1"], "band": [[0.0, 0.0], [0.0, 1.09], [0.1, 1.31], [0.2, 1.2], [0.9, 2.07], [1.7, 2.66], [2.5, 2.92], [3.0, 2.77], [3.3, 2.63], [3.4, 2.48], [3.5, 1.97]], "other_bands'_tops_eV": ["3.41", "3.82", "4.67 (unfinished)"], "moved_with_spin": false, "rise_in_the_cell's_pressure_from_start_to_top_GPa": 3.89}}, {"cell": 3, "took_the_site_of_a_host_atom": "N", "solution_energy_eV": {"r²SCAN": 3.42, "PBEsol": 2.8, "RPBE": 3.39}, "end_over_start_eV": {"PBEsol": 0.16, "RPBE": 0.12}, "log10_of_the_hop's_rate_per_s": {"100 °C": {"r²SCAN": -18.8, "PBEsol": -20.3, "RPBE": -16.9, "spread": 3.4}, "400 °C": {"r²SCAN": -4.4, "PBEsol": -5.2, "RPBE": -3.4, "spread": 1.8}}, "in_r²SCAN": {"start's_distance_from_the_void_Å": 2.1, "at_the_start": {"neighbours": {"Ta": {"count": 7, "shortest_Å": 2.63, "mean_Å": 2.94}}, "charge_e": -0.57, "volume_Å³": 23.3, "moment_μB": 0.0, "atoms_near": "Ta 1.66 1.90 -0.74; Ta -1.06 -2.41 -0.49; N 2.31 -0.41 -1.29; Ta -2.07 0.31 1.67; Ta -2.44 0.33 -1.25; N 2.15 -1.08 1.54; N -0.57 1.60 2.33; Ta 1.00 -0.55 -2.92; N -2.79 -1.45 0.05; Ta 2.20 -2.28 -0.19; N -1.72 2.40 -1.31; N 2.45 1.64 1.41; N 0.57 -3.34 0.41; N 0.40 -2.59 -2.27; Ta 3.51 0.24 0.32; N -1.43 -1.31 2.95"}, "host_atoms_displaced_over_1_Å_at_the_start": {"N": 3, "Ta": 1}, "rise_in_the_cell's_pressure_on_insertion_GPa": 3.47, "estimated_change_at_a_relaxed_volume_eV": {"solution_energy": -0.21, "barrier": -0.08}, "at_the_top": {"neighbours": {"N": {"count": 2, "shortest_Å": 2.08, "mean_Å": 2.25}, "Ta": {"count": 7, "shortest_Å": 2.67, "mean_Å": 3.05}}, "charge_e": -0.05, "volume_Å³": 22.5, "moment_μB": 0.0, "atoms_near": "N 1.96 -0.45 -0.54; N -2.17 -0.82 0.65; Ta -2.37 1.02 -0.68; Ta 0.00 0.71 2.69; Ta 1.76 -2.02 0.80; Ta -1.04 -1.70 2.25; N -0.85 2.82 -0.85; N 2.00 2.26 -0.60; Ta 2.74 1.12 1.08; N 0.29 -2.49 -1.98; N -0.07 -3.24 1.13; Ta -1.34 -1.57 -2.76; N -1.80 1.65 2.52; Ta 2.08 -1.68 -2.30; Ta 0.77 3.45 0.51; Ta 0.88 2.40 -2.50"}, "moving_most_across_the_top": "Ta, 3.6 Å from the guest", "at_the_end": {"neighbours": {"Ta": {"count": 9, "shortest_Å": 2.71, "mean_Å": 2.99}}, "charge_e": -0.42, "volume_Å³": 21.6, "moment_μB": 0.0}, "jump_Å": 3.42, "neighbours_left_behind": 5, "other_atoms_that_moved_over_1_Å": ["Ta 2.4", "Ta 2.1"], "band": [[0.0, 0.0], [0.4, 0.92], [1.2, 1.35], [1.9, 0.64], [2.1, 1.84], [2.1, 2.25], [2.3, 2.38], [2.4, 1.45], [2.7, 0.96], [3.2, 0.74], [3.4, 0.18]], "other_bands'_tops_eV": ["3.23"], "moved_with_spin": false, "rise_in_the_cell's_pressure_from_start_to_top_GPa": 0.63}}], "run_times": ["a search for paths on the learned potential PET-MAD-S 1.6 (113 atoms): 2,756 s on 16 vCPUs (AMD EPYC).", "r²SCAN relaxations and elastic bands in our DFT code, for a guest in a void, 6 runs (113 atoms): 1,240 to 5,874 s each on 16 vCPUs (Intel Xeon 6975P-C).", "searches for saddles and their ends with a learned potential, and not DFT, 6 runs (113 atoms): 19 to 110 s each on one shared H100.", "r²SCAN relaxations and elastic bands in our DFT code, for a guest in a void, 7 runs (113 atoms): 27 to 125 s each on one H100.", "searches for lower electronic states, and single points in r²SCAN, PBEsol and RPBE, in our DFT code, 8 runs (112 to 113 atoms): 44 to 137 s each on one H100.", "a search for paths on the learned potential PET-MAD-S 1.6 (113 atoms): 1,734 s on 4 vCPUs (AMD EPYC).", "r²SCAN relaxation of an element's crystal in our DFT code (2 atoms): 18 s on 8 vCPUs (AMD EPYC).", "PBEsol relaxation of an element's crystal in our DFT code (2 atoms): 12 s on 8 vCPUs (AMD EPYC).", "RPBE relaxation of an element's crystal in our DFT code (2 atoms): 16 s on 8 vCPUs (AMD EPYC).", "searches for lower electronic states, and single points in r²SCAN, PBEsol and RPBE, in our DFT code (112 atoms): 43 s on one H200."]}